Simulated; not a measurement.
{"material": "amorphous Al₂Si₂O₇ on monolayer MoSe₂", "family": "amorphous insulators on monolayer channels", "design": {"channel": "MoSe2", "host": "Si", "guest": "Al", "share": 0.5, "nitrogen": 0}, "what": "one periodic stack of amorphous Al₂Si₂O₇ and monolayer MoSe₂, with two interfaces", "formula": "Al26Mo12H8O95Se24Si26", "method": "A stack is periodic, with one perfect trigonal prismatic sheet of 12 formula units between the two faces of a film of the insulator. The film was melted and quenched alone by the learned potential PET-MAD, with every mass set to 25 u, and four hydrogens on each face, which extra anions balance (two H₂O in an oxide). Restraints kept it within 21 Å, the anions apart, and each hydrogen on an anion near its face. That potential, with D3's dispersion, laid the sheet on the film and set the stack's height. Then r²SCAN+rVV10 relaxed its atoms for up to about eight steps at Γ, and r²SCAN at one other k-point lined up the sheet and the film's middle by the potentials at their atoms. The insulator's edges are medians over 6 cells of the glass alone, which PET-MAD quenched and r²SCAN relaxed. They are from PBE0 with 1/ε∞ of exact exchange, in one snapshot of PET-MAD's zero-point and 300 K vibrations. The sheet is cut from the 2H crystal, as r²SCAN+rVV10 relaxes that. Its edges are the free sheet's in HSE06, each moved as spin–orbit coupling moves r²SCAN's. The code is our DFT code, but for the crystal, the spin–orbit shifts and the glass's ε∞, which are VASP's.", "check_against_measurements": {"summary": "This method failed its check, against 20 barriers for holes by photoemission on MoS₂ and WS₂ of one or more layers. A change of insulator was 1.31 eV off (root mean square), where 0.5 was allowed and predicting no change gives 1.28. The values were 1.0 eV off, and the worst, one each of TiO₂ and ZnO, 2.5 eV. Three changes of channel on silica were 0.95 eV off, against 0.57. Six conduction edges by internal photoemission were from 0.4 eV too low to 1.4 eV too high. These figures are from before hydrogen was tethered to the anions in the melt. The channel's gap, which the barrier for electrons subtracts, is unchecked, as are the density, the permittivity and the bonds.", "properties": {}}, "caveats": ["The barriers rest on the dipoles of the film's faces, which the potential and the assumed amount of hydrogen set, and the standard errors leave that out. The potential feels no long-range field, and nothing keeps a film unpolarised. So a stack's barriers are for the film's middle, between faces whose own can differ by 2 eV. An insulator that is grown on a sheet may meet it quite differently, and its screening of the sheet's gap isn't included.", "A stack has a gap if r²SCAN gives it over 0.3 eV at its one k-point. The others are averaged in, and the mean is unsound if they are the majority.", "By our own rule, a cell is partly crystallised if its cations' strongest Bragg peak is over half a perfect crystal's. Glassy ones have 0.15 to 0.4 of it, and some lie between.", "The hybrid's gaps of these glasses can miss those of real films by about 2 eV either way. Silica's is 9.9 eV against a measured 8.9 (Afanas'ev and Stesmans, 2000).", "The quick quench leaves defects in some films, such as molecules of water, or silicon with under four anions."], "this_stack": {"electron_barrier_ev": 2.394, "hole_barrier_ev": 4.362, "r2scan_gap_at_one_k_point_ev": 1.991}, "mean_of_all_stacks": {"electron_barrier_ev": 2.171, "hole_barrier_ev": 4.585, "percent_with_a_gap": 100.0}, "partly_crystallised": false, "strongest_bragg_peak_of_the_cations": 0.177, "closest_pair_across_without_hydrogen": {"atoms": "Se–O", "angstrom": 2.98}, "hydrogens_on_no_anion": 0, "oxygens_with_two_or_more_hydrogens": 2, "silicons_with_under_four_anions": 0, "quench_ps": 13.8, "structure_from_learned_potential": {"lattice_angstrom": [[11.46, 0.0, 0.0], [-5.73, 9.924, 0.0], [0.0, 0.0, 28.508]], "sites_fractional": [["Mo", 0.1623, 0.6485, 0.0659], ["Se", 0.8304, 0.316, 0.0069], ["Se", 0.8303, 0.3166, 0.1235], ["Mo", 0.3288, 0.9809, 0.065], ["Se", 0.997, 0.6482, 0.0069], ["Se", 0.995, 0.6494, 0.1232], ["Mo", 0.1623, 0.1488, 0.0644], ["Se", 0.8286, 0.8161, 0.0067], ["Se", 0.8295, 0.8156, 0.1231], ["Mo", 0.3299, 0.4829, 0.0654], ["Se", 0.9954, 0.149, 0.0068], ["Se", 0.9966, 0.149, 0.1231], ["Mo", 0.4965, 0.8161, 0.0659], ["Se", 0.1633, 0.483, 0.0075], ["Se", 0.1625, 0.4815, 0.1236], ["Mo", 0.4979, 0.3168, 0.065], ["Se", 0.1628, 0.9813, 0.0065], ["Se", 0.1598, 0.9807, 0.1213], ["Mo", 0.6636, 0.6495, 0.065], ["Se", 0.3305, 0.3166, 0.0069], ["Se", 0.33, 0.3151, 0.1225], ["Mo", 0.8292, 0.9823, 0.0652], ["Se", 0.4962, 0.6501, 0.0075], ["Se", 0.4971, 0.6489, 0.1233], ["Mo", 0.6652, 0.1499, 0.0654], ["Se", 0.3288, 0.8132, 0.0082], ["Se", 0.3293, 0.8163, 0.1238], ["Mo", 0.8299, 0.4822, 0.0651], ["Se", 0.4973, 0.1486, 0.008], ["Se", 0.4972, 0.1494, 0.1225], ["Mo", 0.9942, 0.8141, 0.0643], ["Se", 0.6639, 0.4828, 0.0068], ["Se", 0.6632, 0.4826, 0.1232], ["Mo", 0.996, 0.3158, 0.0652], ["Se", 0.6621, 0.9819, 0.0073], ["Se", 0.6638, 0.9832, 0.1238], ["O", 0.5596, 0.9397, 0.4266], ["O", 0.6285, 0.9437, 0.6263], ["O", 0.5873, 0.0162, 0.7697], ["O", 0.3012, 0.3218, 0.7429], ["O", 0.1124, 0.6534, 0.3477], ["Al", 0.1257, 0.6697, 0.4624], ["O", 0.1417, 0.1371, 0.6922], ["Al", 0.1507, 0.1607, 0.7567], ["O", 0.3574, 0.9661, 0.9187], ["O", 0.4169, 0.0884, 0.8253], ["Si", 0.4588, 0.6442, 0.2627], ["Si", 0.9117, 0.8584, 0.5816], ["Si", 0.8626, 0.2078, 0.5079], ["O", 0.1912, 0.0497, 0.7835], ["O", 0.8412, 0.0469, 0.3906], ["O", 0.7331, 0.1359, 0.4751], ["Al", 0.8497, 0.8984, 0.3776], ["O", 0.9686, 0.5673, 0.432], ["Al", 0.6716, 0.0198, 0.3813], ["O", 0.9127, 0.7592, 0.6216], ["O", 0.2085, 0.4922, 0.4855], ["O", 0.0962, 0.1165, 0.3], ["O", 0.4026, 0.4262, 0.6499], ["O", 0.3984, 0.7227, 0.293], ["O", 0.9219, 0.5916, 0.6808], ["O", 0.3241, 0.927, 0.7559], ["O", 0.8624, 0.8919, 0.3143], ["O", 0.9741, 0.1344, 0.747], ["O", 0.7436, 0.6347, 0.4505], ["Si", 0.4526, 0.9229, 0.7362], ["O", 0.1762, 0.0417, 0.4647], ["Al", 0.478, 0.0733, 0.8821], ["Si", 0.3046, 0.1891, 0.4768], ["O", 0.6775, 0.5372, 0.6475], ["O", 0.3359, 0.2988, 0.3537], ["O", 0.5768, 0.2556, 0.2352], ["Al", 0.5948, 0.1595, 0.8001], ["O", 0.6936, 0.3528, 0.4279], ["O", 0.9559, 0.8739, 0.4218], ["Si", 0.2243, 0.3617, 0.3592], ["Al", 0.8959, 0.4014, 0.8109], ["O", 0.2514, 0.2944, 0.4792], ["Si", 0.124, 0.9386, 0.4215], ["O", 0.9695, 0.1918, 0.6404], ["Si", 0.9671, 0.0049, 0.2718], ["O", 0.2686, 0.2792, 0.2308], ["O", 0.0551, 0.6951, 0.7596], ["O", 0.1738, 0.9962, 0.3711], ["O", 0.4541, 0.5094, 0.2855], ["O", 0.848, 0.0272, 0.2518], ["O", 0.4288, 0.7724, 0.7384], ["Si", 0.4705, 0.3323, 0.3862], ["Si", 0.8372, 0.601, 0.6384], ["O", 0.4765, 0.0589, 0.491], ["Si", 0.3033, 0.4109, 0.2603], ["O", 0.4117, 0.2028, 0.6807], ["O", 0.0465, 0.9733, 0.2313], ["Al", 0.5608, 0.0481, 0.6259], ["Al", 0.9988, 0.1586, 0.5852], ["Al", 0.855, 0.7972, 0.4744], ["O", 0.1145, 0.2226, 0.3846], ["O", 0.4772, 0.9768, 0.2659], ["O", 0.178, 0.7662, 0.2347], ["O", 0.71, 0.3318, 0.8208], ["O", 0.5412, 0.5347, 0.7234], ["Si", 0.2695, 0.9765, 0.7994], ["Al", 0.2147, 0.1076, 0.2401], ["Si", 0.4721, 0.131, 0.54], ["O", 0.3182, 0.1113, 0.2891], ["Si", 0.5374, 0.1867, 0.6908], ["O", 0.7867, 0.89, 0.4883], ["O", 0.7561, 0.8422, 0.5858], ["O", 0.7832, 0.5585, 0.7577], ["Si", 0.6124, 0.6323, 0.4205], ["O", 0.0001, 0.3705, 0.3842], ["Si", 0.9195, 0.5692, 0.7368], ["Al", 0.331, 0.5794, 0.4415], ["O", 0.0839, 0.1774, 0.8203], ["O", 0.8483, 0.0971, 0.5481], ["O", 0.2699, 0.6907, 0.4312], ["Al", 0.7724, 0.3855, 0.5517], ["Si", 0.9277, 0.1393, 0.8017], ["O", 0.0177, 0.0129, 0.5839], ["O", 0.5491, 0.2793, 0.3536], ["Si", 0.5766, 0.0027, 0.4776], ["Al", 0.2267, 0.1281, 0.3345], ["O", 0.1633, 0.8236, 0.4284], ["O", 0.3813, 0.8906, 0.352], ["O", 0.2459, 0.6663, 0.8062], ["Al", 0.9692, 0.2192, 0.4043], ["O", 0.4838, 0.0117, 0.6881], ["O", 0.6089, 0.7582, 0.2488], ["O", 0.3817, 0.5489, 0.7872], ["O", 0.5614, 0.252, 0.9009], ["O", 0.5718, 0.9128, 0.522], ["Al", 0.6372, 0.9531, 0.8221], ["O", 0.512, 0.4083, 0.8003], ["Al", 0.8004, 0.5084, 0.4495], ["O", 0.615, 0.0731, 0.8548], ["Al", 0.3097, 0.2729, 0.6804], ["Si", 0.1158, 0.6864, 0.8104], ["O", 0.3608, 0.1755, 0.5273], ["O", 0.8194, 0.444, 0.3486], ["Si", 0.4602, 0.8793, 0.3082], ["O", 0.7062, 0.1781, 0.3675], ["Al", 0.9824, 0.5078, 0.3713], ["O", 0.4108, 0.2438, 0.4336], ["O", 0.8868, 0.3369, 0.5359], ["Si", 0.4345, 0.4555, 0.7652], ["O", 0.3153, 0.0478, 0.2077], ["O", 0.6211, 0.926, 0.3257], ["O", 0.8637, 0.5302, 0.5925], ["O", 0.9929, 0.243, 0.4717], ["Si", 0.1499, 0.3392, 0.4999], ["Al", 0.4456, 0.1065, 0.2548], ["O", 0.1995, 0.3819, 0.3042], ["O", 0.5098, 0.7898, 0.826], ["Al", 0.948, 0.64, 0.5414], ["O", 0.6918, 0.7623, 0.3875], ["Si", 0.547, 0.5482, 0.6663], ["O", 0.5902, 0.2449, 0.7448], ["O", 0.8042, 0.9969, 0.8174], ["O", 0.1139, 0.293, 0.5527], ["O", 0.1802, 0.8427, 0.8324], ["O", 0.9153, 0.4313, 0.7509], ["Si", 0.6958, 0.8562, 0.6408], ["Al", 0.9646, 0.0909, 0.6843], ["Al", 0.6531, 0.4107, 0.7777], ["Al", 0.7211, 0.924, 0.5358], ["O", 0.3009, 0.4933, 0.389], ["O", 0.9174, 0.7807, 0.5325], ["O", 0.8106, 0.5137, 0.5103], ["O", 0.8225, 0.9276, 0.6753], ["O", 0.5552, 0.4917, 0.3928], ["O", 0.9059, 0.2581, 0.8187], ["Si", 0.3916, 0.6931, 0.7906], ["Al", 0.242, 0.7696, 0.3811], ["O", 0.6106, 0.2664, 0.5515], ["O", 0.9999, 0.5579, 0.8387], ["Al", 0.7174, 0.8953, 0.2825], ["O", 0.1011, 0.6879, 0.5201], ["O", 0.5004, 0.6334, 0.4532], ["O", 0.4453, 0.0338, 0.5847], ["O", 0.3306, 0.5438, 0.227], ["O", 0.5844, 0.7017, 0.6531], ["Si", 0.699, 0.3125, 0.3732], ["O", 0.6441, 0.2158, 0.6501], ["H", 0.2295, 0.7206, 0.237], ["H", 0.1311, 0.7455, 0.2644], ["H", 0.2653, 0.9491, 0.2091], ["H", 0.6317, 0.3262, 0.2567], ["H", 0.5861, 0.2819, 0.9332], ["H", 0.6341, 0.3104, 0.8786], ["H", 0.2768, 0.8927, 0.9055], ["H", 0.0945, 0.1203, 0.8426]]}, "structure_after_r2scan": {"lattice_angstrom": [[11.46, 0.0, 0.0], [-5.73, 9.924, 0.0], [0.0, 0.0, 28.508]], "sites_fractional": [["Mo", 0.1597, 0.578, 0.0641], ["Se", 0.8269, 0.2442, 0.0053], ["Se", 0.827, 0.2449, 0.1225], ["Mo", 0.3257, 0.9104, 0.0635], ["Se", 0.9931, 0.5767, 0.0052], ["Se", 0.9919, 0.5774, 0.122], ["Mo", 0.1587, 0.077, 0.0634], ["Se", 0.8249, 0.7446, 0.005], ["Se", 0.8252, 0.7437, 0.122], ["Mo", 0.326, 0.4113, 0.0639], ["Se", 0.9924, 0.0778, 0.0054], ["Se", 0.9927, 0.078, 0.122], ["Mo", 0.4922, 0.7446, 0.0642], ["Se", 0.1599, 0.4118, 0.0056], ["Se", 0.1595, 0.4113, 0.1225], ["Mo", 0.4928, 0.2439, 0.0639], ["Se", 0.1582, 0.9098, 0.0052], ["Se", 0.1557, 0.9076, 0.1207], ["Mo", 0.6586, 0.5783, 0.0634], ["Se", 0.3259, 0.2442, 0.0055], ["Se", 0.3259, 0.244, 0.1216], ["Mo", 0.826, 0.9108, 0.0637], ["Se", 0.4915, 0.5784, 0.0055], ["Se", 0.4928, 0.5777, 0.1223], ["Mo", 0.6614, 0.0782, 0.064], ["Se", 0.3259, 0.7441, 0.0056], ["Se", 0.3257, 0.7452, 0.1227], ["Mo", 0.8265, 0.4103, 0.0636], ["Se", 0.4947, 0.0776, 0.0063], ["Se", 0.4941, 0.0774, 0.1218], ["Mo", 0.9903, 0.7424, 0.063], ["Se", 0.6595, 0.4108, 0.0057], ["Se", 0.6596, 0.4115, 0.1218], ["Mo", 0.9932, 0.245, 0.0637], ["Se", 0.6591, 0.9107, 0.0056], ["Se", 0.6601, 0.9111, 0.1225], ["O", 0.5651, 0.9597, 0.426], ["O", 0.6303, 0.9602, 0.6264], ["O", 0.5891, 0.0291, 0.7715], ["O", 0.3007, 0.3368, 0.7425], ["O", 0.1138, 0.6718, 0.3482], ["Al", 0.1281, 0.6903, 0.4624], ["O", 0.1421, 0.151, 0.6921], ["Al", 0.1523, 0.1737, 0.7568], ["O", 0.3516, 0.9464, 0.9159], ["O", 0.4159, 0.0982, 0.8288], ["Si", 0.4578, 0.6633, 0.2624], ["Si", 0.9134, 0.8762, 0.5807], ["Si", 0.8652, 0.2277, 0.5088], ["O", 0.1984, 0.0665, 0.7825], ["O", 0.8453, 0.0685, 0.3898], ["O", 0.7363, 0.1559, 0.4757], ["Al", 0.8527, 0.9195, 0.3759], ["O", 0.97, 0.5884, 0.4325], ["Al", 0.6754, 0.0403, 0.3802], ["O", 0.9133, 0.7761, 0.6208], ["O", 0.2118, 0.5103, 0.4857], ["O", 0.084, 0.1302, 0.31], ["O", 0.4037, 0.4387, 0.6494], ["O", 0.3996, 0.7393, 0.2955], ["O", 0.9216, 0.608, 0.6809], ["O", 0.328, 0.9404, 0.7582], ["O", 0.858, 0.9057, 0.3131], ["O", 0.9735, 0.1422, 0.7475], ["O", 0.7488, 0.6566, 0.4502], ["Si", 0.4555, 0.936, 0.7378], ["O", 0.1796, 0.0608, 0.4648], ["Al", 0.475, 0.0753, 0.886], ["Si", 0.3071, 0.2078, 0.4778], ["O", 0.6787, 0.5544, 0.6482], ["O", 0.3377, 0.3169, 0.3536], ["O", 0.5716, 0.267, 0.2302], ["Al", 0.5931, 0.1697, 0.8033], ["O", 0.696, 0.3711, 0.4288], ["O", 0.9628, 0.898, 0.4194], ["Si", 0.2294, 0.3821, 0.3604], ["Al", 0.893, 0.4127, 0.8113], ["O", 0.2536, 0.3118, 0.4829], ["Si", 0.1312, 0.9616, 0.4204], ["O", 0.9671, 0.2053, 0.6417], ["Si", 0.9707, 0.0304, 0.2743], ["O", 0.262, 0.2997, 0.2297], ["O", 0.0518, 0.7074, 0.7595], ["O", 0.1954, 0.0237, 0.3717], ["O", 0.4537, 0.5271, 0.2838], ["O", 0.8521, 0.052, 0.253], ["O", 0.4304, 0.785, 0.7393], ["Si", 0.4716, 0.352, 0.3866], ["Si", 0.8379, 0.6182, 0.6384], ["O", 0.4788, 0.0753, 0.4909], ["Si", 0.3001, 0.4312, 0.2601], ["O", 0.4116, 0.2158, 0.6824], ["O", 0.0542, 0.005, 0.2339], ["Al", 0.5606, 0.0625, 0.6267], ["Al", 0.9992, 0.1772, 0.5862], ["Al", 0.8621, 0.8207, 0.4726], ["O", 0.1232, 0.2533, 0.3906], ["O", 0.4745, 0.9912, 0.2659], ["O", 0.1791, 0.7789, 0.2374], ["O", 0.7083, 0.3431, 0.822], ["O", 0.5383, 0.5536, 0.723], ["Si", 0.2711, 0.9902, 0.801], ["Al", 0.2236, 0.1316, 0.2331], ["Si", 0.4739, 0.1459, 0.5403], ["O", 0.3196, 0.1362, 0.2843], ["Si", 0.536, 0.1977, 0.6927], ["O", 0.7982, 0.916, 0.4884], ["O", 0.7575, 0.8592, 0.5849], ["O", 0.7786, 0.5675, 0.7574], ["Si", 0.6157, 0.6528, 0.4207], ["O", 0.9934, 0.3882, 0.3861], ["Si", 0.9165, 0.5812, 0.7368], ["Al", 0.3338, 0.5989, 0.4416], ["O", 0.0844, 0.193, 0.8186], ["O", 0.8489, 0.1166, 0.5492], ["O", 0.272, 0.71, 0.4316], ["Al", 0.7733, 0.404, 0.5515], ["Si", 0.9261, 0.1501, 0.8017], ["O", 0.0181, 0.0311, 0.5842], ["O", 0.5499, 0.2982, 0.3545], ["Si", 0.5807, 0.0214, 0.4771], ["Al", 0.2321, 0.1462, 0.3318], ["O", 0.1641, 0.8422, 0.4283], ["O", 0.3839, 0.9102, 0.3528], ["O", 0.2437, 0.6792, 0.8056], ["Al", 0.9717, 0.2403, 0.4056], ["O", 0.4836, 0.0235, 0.6894], ["O", 0.6063, 0.7791, 0.2475], ["O", 0.3796, 0.561, 0.7885], ["O", 0.5547, 0.2535, 0.9055], ["O", 0.5757, 0.93, 0.5211], ["Al", 0.6373, 0.9642, 0.8245], ["O", 0.5105, 0.4215, 0.7996], ["Al", 0.8019, 0.5279, 0.4497], ["O", 0.6148, 0.0839, 0.8568], ["Al", 0.3101, 0.2864, 0.6804], ["Si", 0.1133, 0.6989, 0.8103], ["O", 0.3631, 0.191, 0.5279], ["O", 0.8192, 0.4654, 0.3495], ["Si", 0.4613, 0.8971, 0.3088], ["O", 0.7055, 0.197, 0.3669], ["Al", 0.9823, 0.5277, 0.3718], ["O", 0.4142, 0.2674, 0.435], ["O", 0.8892, 0.3572, 0.5365], ["Si", 0.4339, 0.4706, 0.7649], ["O", 0.3153, 0.0589, 0.2043], ["O", 0.6235, 0.9466, 0.3249], ["O", 0.8638, 0.5472, 0.5926], ["O", 0.9955, 0.2621, 0.4733], ["Si", 0.1517, 0.3581, 0.5013], ["Al", 0.4446, 0.1195, 0.2518], ["O", 0.2, 0.3994, 0.3055], ["O", 0.5069, 0.802, 0.8273], ["Al", 0.9501, 0.6587, 0.5416], ["O", 0.6957, 0.7847, 0.3886], ["Si", 0.5463, 0.5638, 0.6659], ["O", 0.587, 0.2536, 0.7469], ["O", 0.8042, 0.0082, 0.8186], ["O", 0.1134, 0.3145, 0.5545], ["O", 0.1755, 0.8543, 0.8322], ["O", 0.9126, 0.4435, 0.751], ["Si", 0.6962, 0.871, 0.64], ["Al", 0.965, 0.1028, 0.6845], ["Al", 0.651, 0.42, 0.779], ["Al", 0.7258, 0.9441, 0.5351], ["O", 0.3085, 0.5179, 0.3882], ["O", 0.9212, 0.8002, 0.5316], ["O", 0.8115, 0.5328, 0.5106], ["O", 0.8224, 0.9397, 0.675], ["O", 0.5585, 0.512, 0.3929], ["O", 0.9022, 0.2683, 0.8178], ["Si", 0.3904, 0.7059, 0.7914], ["Al", 0.2442, 0.7883, 0.3813], ["O", 0.6132, 0.2807, 0.5521], ["O", 0.998, 0.5696, 0.8382], ["Al", 0.7188, 0.9155, 0.2808], ["O", 0.1029, 0.7051, 0.5203], ["O", 0.5035, 0.652, 0.454], ["O", 0.4456, 0.0486, 0.5851], ["O", 0.3252, 0.5652, 0.2282], ["O", 0.5832, 0.7164, 0.6515], ["Si", 0.7001, 0.332, 0.3737], ["O", 0.6431, 0.2287, 0.6519], ["H", 0.2289, 0.7312, 0.2377], ["H", 0.1332, 0.7543, 0.2674], ["H", 0.2613, 0.9602, 0.2073], ["H", 0.6341, 0.3435, 0.2483], ["H", 0.5774, 0.2932, 0.9373], ["H", 0.6236, 0.3159, 0.8833], ["H", 0.269, 0.8846, 0.9002], ["H", 0.117, 0.1996, 0.85]]}, "definitions": "The barrier for holes is the channel's valence edge less the insulator's, and that for electrons is the insulator's conduction edge less the channel's. By our own rule, the glass's valence edge passes over one filled level for every 20 anions, which in oxides usually puts it 0.2 to 0.7 eV under the highest, and with nitrogen can put it further. Its conduction edge passes over up to as many empty levels that are spread over fewer than ten atoms.", "run_times": ["r²SCAN and HSE06 on the channel in our DFT code, 2 runs (3 to 12 atoms): 10 to 58 s each on 16 vCPUs (AMD EPYC).", "melt, quench and vibrations of the glass with PET-MAD, 6 runs (121 atoms): 1,973 to 2,787 s each on 4 vCPUs (AMD EPYC).", "r²SCAN relaxation of the glass in our DFT code, 6 runs (121 atoms): 88 to 274 s each on 16 vCPUs (AMD EPYC).", "levels of the glass in our DFT code, once with HSE06 and twice with dielectric-dependent PBE0, 6 runs (121 atoms): 221 to 248 s each on 16 vCPUs (AMD EPYC).", "melt and quench of the film with PET-MAD, 16 runs (155 atoms): 986 to 2,612 s each on 4 vCPUs (AMD EPYC, Intel Xeon).", "relaxation of the sheet on the film with PET-MAD and D3, 16 runs (191 atoms): 326 to 920 s each on 4 vCPUs (AMD EPYC, Intel Xeon).", "r²SCAN+rVV10 relaxation of the stack in our DFT code, 16 runs (191 atoms): 73 to 183 s each on 16 vCPUs (AMD EPYC, Intel Xeon)."]}